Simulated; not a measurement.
{"material": "amorphous SiO₂/largely crystalline HfO₂ with an oxide layer of 75% Th and 25% Sr", "family": "dipole layers between amorphous silica and largely crystalline hafnia", "design": {"dopant": "Sr", "codopant": "Th", "share": 75}, "added_cations_1e14_per_cm2": {"Sr": 1.81, "Th": 5.44}, "method": "Learned potentials made this structure. NEP89 quenched the two films, and PET-MAD relaxed them, and then, with every mass set to 25 u, melted the middle of the stack at 5000 K, held it at 3200 K for 4.5 ps, cooled it to 1400 K in 9 ps and then to 100 K, and relaxed it. r²SCAN at 500 eV (PAW, Γ point, dipole correction) then relaxed it for up to 12 steps, towards 0.12 eV/Å. Atoms tagged 0 stayed where the potentials put them, and those tagged 2 moved as one body. The undoped stacks' and crystalline oxides' values were calculated beforehand in the DFT code, with the same PAW files. A threshold shift is the vacuum step of a blank, which is the same stack with a layer of HfO₂, less this stack's.", "check_against_measurements": "This method missed its check: for six elements, differences between mean shifts were 0.32 V off, where 0.25 was allowed and predicting no change gives 0.44. That supports a large change's direction, and not its size. The other quantities are unchecked. Measured with Sr alone, in other stacks: the most negative of five caps of unknown dose (Kirsch et al., Applied Physics Letters, 2008), whose shifts were 0.25 to 0.6 V in size (Sivasubramani et al., VLSI Symposium 2007). No measured shift was compared for Th.", "limits": "There is no silicon channel, gate metal or fixed charge, and the layer was put at the interface by hand. The potentials have no explicit long-range electrostatics. PET-MAD's energies favour large dipoles more than r²SCAN's do, so it probably exaggerates differences between layers. The slab's free faces can set its gap. The melt's height is fixed by an assumed volume for each oxide, which the added thickness mostly repeats.", "note": "This is one small glass. Its step scatters from glass to glass by 0.6 to 1.2 V, depending on the layer, so only the mean of many is a prediction. A state's shares are as the DFT code divides it among the atoms, and another division would give other shares.", "zero_of_the_shifts": "The blank only adds HfO₂ to HfO₂, which should shift nothing, yet its vacuum step lies 0.26 ± 0.05 V from that of the stack with no layer, for an unknown cause. So the zero of these shifts is unsure by about that much, and those from the blank were mostly more negative than the measured ones.", "threshold_shift_of_all_cells_V": {"mean": -0.555, "standard_error": 0.072, "cells": 128, "mean_from_the_stack_with_no_layer": -0.291}, "r2SCAN": {"vacuum_step_hafnia_less_silica_eV": -1.647, "slab_gap_eV": 4.104, "highest_filled_state_shares": {"O": 0.95, "Si": 0.04, "Hf": 0.0, "Th": 0.0, "Sr": 0.01}, "lowest_empty_state_shares": {"O": 0.39, "Si": 0.0, "Hf": 0.59, "Th": 0.02, "Sr": 0.0}, "threshold_shift_V": 0.185, "largest_force_left_eV_per_angstrom": 0.076, "dopants": {"Sr": {"effective_coordination_number": 5.02, "oxygen_bond_angstrom": 2.509, "share_of_its_oxygens_on_Si": 0.73, "share_of_its_oxygens_on_Hf": 0.18}, "Th": {"effective_coordination_number": 5.21, "oxygen_bond_angstrom": 2.336, "share_of_its_oxygens_on_Si": 0.59, "share_of_its_oxygens_on_Hf": 0.41}}, "Si_O_Si_bridges": 40, "oxygens_on_one_Si": 17, "O_O_bonds": 0}, "structure_from_the_learned_potentials": {"cell_angstrom": [10.5, 10.5, 30.0], "elements": "O Si O O O O O O O O O O O Si Si Si O O Si Si O O O O Si Si O Si Si O Si O Si O O O O Si O Si Si O O O Si O O O O O Si O O O O O O O Si O Si O Si O O Si Si Si Si O O O Hf O O Hf Hf O O O O O O O O O O O O Hf O O O Hf O Hf O O O O O O Hf O Hf O O Hf Hf Hf O O Hf O O O Hf Hf O O O O Hf O Hf Hf O Hf O Hf O Hf O O Hf Hf O O O Hf O O O Hf Th Th O O Th O O O O O O O O Th O Sr O O Th O Th Sr", "tags": "0110011100010000110011011111000110010011100000101001011000011110001100111112112222211121222111121121222111221121222211221121212211222112221112121111111111111111111111", "positions_angstrom": [[9.02, 7.674, 6.281], [6.228, 1.614, 16.163], [0.883, 7.374, 10.918], [6.569, 7.898, 8.891], [5.704, 0.952, 7.932], [1.69, 0.828, 12.432], [5.31, 7.49, 12.582], [2.598, 1.649, 10.0], [7.184, 9.766, 6.343], [5.627, 4.313, 5.715], [6.888, 3.154, 7.6], [1.23, 3.239, 11.641], [9.786, 10.264, 6.24], [10.114, 6.482, 6.619], [3.222, 9.884, 6.561], [6.782, 3.162, 5.971], [7.108, 1.447, 17.513], [7.47, 9.66, 12.871], [4.653, 4.762, 6.98], [9.652, 3.538, 6.255], [5.706, 5.934, 10.588], [1.702, 9.563, 10.035], [3.261, 10.345, 8.113], [5.587, 2.646, 9.99], [5.649, 5.803, 12.217], [2.065, 7.874, 10.005], [3.558, 7.877, 10.662], [3.862, 5.438, 14.451], [9.175, 4.836, 8.877], [6.327, 1.685, 5.481], [5.993, 0.391, 6.409], [4.853, 9.873, 11.884], [4.201, 9.791, 15.872], [0.166, 2.249, 6.114], [3.303, 5.57, 6.556], [7.511, 6.118, 20.373], [5.41, 5.811, 7.946], [2.508, 6.942, 6.973], [10.478, 10.432, 14.464], [5.339, 2.626, 11.577], [7.738, 8.871, 9.617], [2.224, 7.022, 8.566], [3.272, 8.268, 6.481], [9.987, 6.098, 8.211], [8.67, 9.215, 6.771], [1.891, 0.118, 5.94], [4.93, 0.682, 16.334], [4.352, 3.371, 7.817], [6.305, 1.465, 12.196], [10.084, 5.055, 5.809], [0.534, 0.724, 6.643], [9.714, 4.224, 10.297], [1.067, 7.062, 6.262], [9.668, 1.532, 11.342], [6.004, 3.944, 12.245], [8.748, 9.251, 8.393], [8.274, 3.358, 5.4], [9.363, 3.619, 7.839], [5.638, 2.512, 8.406], [3.796, 2.487, 12.061], [6.415, 10.344, 11.841], [5.141, 9.174, 14.722], [10.094, 3.077, 11.474], [4.597, 10.316, 5.841], [0.81, 0.624, 8.273], [6.348, 6.304, 9.146], [2.315, 2.011, 11.557], [4.035, 8.464, 12.112], [2.168, 0.381, 9.163], [7.698, 5.417, 9.141], [8.703, 8.314, 10.783], [4.136, 5.382, 12.86], [7.074, 7.652, 19.136], [10.241, 6.354, 19.532], [7.464, 3.615, 20.933], [2.126, 0.861, 24.168], [2.24, 10.309, 20.531], [2.075, 6.795, 18.235], [3.875, 7.26, 24.599], [3.875, 10.067, 24.54], [7.374, 10.069, 24.548], [7.377, 2.01, 24.598], [3.876, 4.817, 24.545], [9.216, 0.967, 18.938], [0.241, 8.886, 16.92], [3.878, 8.887, 20.905], [9.116, 4.864, 22.592], [2.192, 9.165, 18.936], [9.124, 7.585, 22.784], [9.125, 0.863, 24.17], [5.624, 10.112, 22.586], [0.293, 9.152, 20.721], [5.123, 6.626, 19.719], [5.472, 10.284, 20.519], [10.05, 2.464, 15.934], [2.126, 6.112, 24.172], [7.159, 0.928, 20.486], [7.303, 8.91, 20.956], [9.115, 10.112, 22.586], [5.798, 3.143, 15.834], [7.374, 4.82, 24.553], [5.625, 4.864, 22.591], [5.627, 0.862, 24.172], [9.056, 3.876, 18.725], [5.746, 4.862, 20.437], [3.894, 0.984, 20.221], [3.875, 2.008, 24.598], [0.376, 3.448, 23.072], [9.844, 4.177, 16.857], [3.796, 7.871, 18.747], [2.123, 4.859, 22.59], [0.295, 3.761, 20.971], [3.878, 8.697, 23.069], [2.126, 2.333, 22.78], [5.626, 7.585, 22.786], [2.123, 10.108, 22.585], [0.438, 8.054, 18.756], [9.224, 5.002, 20.468], [0.373, 10.067, 24.538], [0.376, 7.26, 24.598], [4.046, 3.809, 20.873], [8.858, 8.714, 18.895], [0.376, 8.697, 23.068], [0.37, 5.711, 16.141], [7.376, 3.453, 23.075], [8.92, 10.111, 20.395], [7.377, 7.261, 24.6], [3.876, 3.448, 23.072], [6.892, 6.662, 17.429], [5.959, 4.968, 16.931], [0.377, 2.008, 24.597], [9.124, 6.114, 24.175], [5.628, 2.335, 22.786], [6.206, 3.844, 18.697], [2.289, 5.331, 16.749], [5.627, 6.113, 24.176], [9.126, 2.336, 22.784], [0.374, 4.818, 24.543], [7.147, 5.916, 13.011], [7.695, 2.376, 19.196], [1.201, 1.354, 19.995], [2.126, 7.582, 22.782], [5.632, 9.102, 18.914], [7.375, 8.702, 23.072], [6.883, 7.977, 14.44], [9.22, 0.206, 16.424], [10.158, 8.082, 13.389], [3.057, 4.163, 15.109], [10.202, 9.85, 12.056], [2.746, 8.574, 13.07], [9.387, 3.76, 12.789], [6.968, 10.145, 10.308], [7.378, 1.371, 15.016], [5.373, 5.724, 15.083], [7.899, 9.099, 15.941], [8.071, 4.576, 15.902], [2.708, 10.229, 15.42], [7.537, 3.51, 14.025], [4.021, 8.585, 16.942], [1.735, 1.839, 14.733], [1.393, 3.799, 17.742], [2.864, 6.6, 15.086], [2.122, 3.241, 19.853], [4.136, 5.332, 17.58], [1.357, 8.399, 14.88], [9.554, 6.292, 11.867]]}, "structure_after_r2SCAN": {"cell_angstrom": [10.5, 10.5, 30.0], "elements": "O Si O O O O O O O O O O O Si Si Si O O Si Si O O O O Si Si O Si Si O Si O Si O O O O Si O Si Si O O O Si O O O O O Si O O O O O O O Si O Si O Si O O Si Si Si Si O O O Hf O O Hf Hf O O O O O O O O O O O O Hf O O O Hf O Hf O O O O O O Hf O Hf O O Hf Hf Hf O O Hf O O O Hf Hf O O O O Hf O Hf Hf O Hf O Hf O Hf O O Hf Hf O O O Hf O O O Hf Th Th O O Th O O O O O O O O Th O Sr O O Th O Th Sr", "tags": "0110011100010000110011011111000110010011100000101001011000011110001100111112112222211121222111121121222111221121222211221121212211222112221112121111111111111111111111", "positions_angstrom": [[9.02, 7.674, 6.281], [6.449, 1.788, 16.173], [1.019, 7.354, 10.969], [6.569, 7.898, 8.891], [5.704, 0.952, 7.932], [1.773, 0.898, 12.404], [5.49, 7.587, 12.495], [2.647, 1.659, 9.965], [7.184, 9.766, 6.343], [5.627, 4.313, 5.715], [6.888, 3.154, 7.6], [1.308, 3.301, 11.568], [9.786, 10.264, 6.24], [10.114, 6.482, 6.619], [3.222, 9.884, 6.561], [6.782, 3.162, 5.971], [7.288, 1.603, 17.546], [7.654, 9.846, 12.758], [4.653, 4.762, 6.98], [9.652, 3.538, 6.255], [5.699, 5.93, 10.569], [1.724, 9.566, 10.039], [3.261, 10.345, 8.113], [5.625, 2.692, 9.985], [5.773, 5.888, 12.187], [2.139, 7.888, 10.005], [3.661, 7.942, 10.6], [4.128, 5.577, 14.48], [9.175, 4.836, 8.877], [6.327, 1.685, 5.481], [5.993, 0.391, 6.409], [4.963, 9.952, 11.809], [4.506, 9.926, 15.697], [0.166, 2.249, 6.114], [3.303, 5.57, 6.556], [7.904, 6.356, 20.35], [5.41, 5.811, 7.946], [2.508, 6.942, 6.973], [10.68, 10.5, 14.442], [5.403, 2.71, 11.569], [7.746, 8.864, 9.606], [2.224, 7.022, 8.566], [3.272, 8.268, 6.481], [9.987, 6.098, 8.211], [8.67, 9.215, 6.771], [1.891, 0.118, 5.94], [5.14, 0.853, 16.214], [4.352, 3.371, 7.817], [6.376, 1.55, 12.174], [10.084, 5.055, 5.809], [0.534, 0.724, 6.643], [9.738, 4.249, 10.291], [1.067, 7.062, 6.262], [9.728, 1.594, 11.318], [6.085, 4.017, 12.24], [8.748, 9.251, 8.393], [8.274, 3.358, 5.4], [9.363, 3.619, 7.839], [5.638, 2.512, 8.406], [3.854, 2.569, 12.043], [6.51, 10.455, 11.764], [5.442, 9.396, 14.51], [10.172, 3.13, 11.46], [4.597, 10.316, 5.841], [0.81, 0.624, 8.273], [6.348, 6.304, 9.146], [2.385, 2.067, 11.51], [4.182, 8.526, 12.036], [2.168, 0.381, 9.163], [7.698, 5.417, 9.141], [8.691, 8.291, 10.776], [4.291, 5.507, 12.886], [7.478, 7.895, 19.123], [10.524, 6.623, 19.441], [7.864, 3.863, 20.884], [2.548, 1.168, 24.125], [2.649, 10.416, 20.462], [2.317, 6.986, 18.088], [4.297, 7.567, 24.557], [4.297, 10.374, 24.498], [7.796, 10.376, 24.505], [7.799, 2.318, 24.556], [4.298, 5.125, 24.503], [9.54, 1.254, 18.858], [0.564, 9.075, 16.858], [4.314, 9.195, 20.963], [9.538, 5.171, 22.549], [2.671, 9.244, 18.878], [9.546, 7.893, 22.742], [9.547, 1.171, 24.128], [6.046, 10.419, 22.544], [0.692, 9.356, 20.655], [5.513, 6.866, 19.714], [5.837, 10.497, 20.434], [10.399, 2.537, 15.966], [2.548, 6.419, 24.13], [7.531, 1.174, 20.452], [7.719, 9.182, 20.9], [9.537, 10.42, 22.544], [6.03, 3.332, 15.893], [7.796, 5.127, 24.511], [6.047, 5.171, 22.548], [6.049, 1.17, 24.129], [9.378, 4.093, 18.672], [6.14, 5.13, 20.429], [4.231, 1.201, 20.074], [4.297, 2.315, 24.555], [0.798, 3.756, 23.03], [10.149, 4.274, 16.803], [4.201, 7.86, 18.465], [2.545, 5.167, 22.547], [0.729, 4.028, 20.913], [4.3, 9.005, 23.027], [2.548, 2.64, 22.738], [6.048, 7.892, 22.744], [2.545, 10.416, 22.542], [0.809, 8.287, 18.697], [9.622, 5.213, 20.402], [0.795, 10.375, 24.495], [0.798, 7.567, 24.555], [4.437, 4.061, 20.85], [9.221, 9.041, 18.81], [0.798, 9.004, 23.026], [0.676, 5.784, 16.044], [7.798, 3.761, 23.032], [9.324, 10.403, 20.33], [7.799, 7.569, 24.558], [4.298, 3.756, 23.029], [7.265, 6.859, 17.433], [6.304, 5.212, 16.924], [0.799, 2.316, 24.554], [9.546, 6.421, 24.133], [6.05, 2.643, 22.744], [6.505, 4.101, 18.666], [2.556, 5.47, 16.74], [6.049, 6.42, 24.134], [9.548, 2.644, 22.742], [0.796, 5.125, 24.501], [7.299, 5.979, 12.928], [7.995, 2.61, 19.144], [1.51, 1.459, 20.071], [2.548, 7.89, 22.74], [5.986, 9.272, 18.868], [7.797, 9.01, 23.03], [7.19, 8.149, 14.291], [9.456, 0.331, 16.403], [10.094, 8.154, 13.421], [3.396, 4.286, 15.184], [10.21, 9.936, 12.074], [2.912, 8.618, 13.023], [9.515, 3.817, 12.796], [7.039, 10.208, 10.24], [7.606, 1.563, 15.03], [5.671, 5.85, 15.042], [8.136, 9.252, 15.862], [8.346, 4.697, 15.906], [2.964, 10.264, 15.336], [7.635, 3.687, 14.01], [4.494, 8.714, 16.768], [2.02, 1.904, 14.682], [1.739, 3.954, 17.776], [3.128, 6.739, 15.077], [2.547, 3.287, 19.86], [4.472, 5.825, 17.537], [1.524, 8.484, 14.792], [9.661, 6.334, 11.816]]}, "run_times": ["melt and quench of 2 cells with the learned potential PET-MAD, 64 runs (166 atoms): 2,112 to 5,669 s each on 4 vCPUs (AMD EPYC, Intel Xeon).", "r²SCAN relaxation, 128 runs (166 atoms): 172 to 1,540 s each on 16 vCPUs (AMD EPYC, Intel Xeon).", "HSE06 single point, 4 runs (166 atoms): 456 to 964 s each on 16 vCPUs (AMD EPYC, Intel Xeon)."]}